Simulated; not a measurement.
{"formula": "C6H18ClN3O7S", "space_group": "P31c", "property": "electric field gradients and quadrupole couplings", "method": {"name": "r²SCAN+rVV10", "program": "dft", "known_error": "In our tests on 74 crystals, 83 quadrupole couplings of various elements lay typically 10% from the measured ones, and within 25% four times in five, though small ones can be far off."}, "notes": ["The gradients are for atoms at rest. Vzz is the tensor's principal value of largest size. A coupling is the size of eQVzz/h, for the isotope's tabulated quadrupole moment Q (Stone, IAEA, INDC(NDS)-0833, 2021). A site's number counts its element's sites in the structure's order.", "Our tests had no ²H, and no ¹⁴N in a molecule. Where water or a CH₃, NH₃ or NH₄ group turns, a measured coupling is an average, and can be far smaller.", "The remaining notes are on the crystal's structure and ground state.", "In a crystal of molecules, the gap in r²SCAN+rVV10 was typically 35 to 45% narrower than by G₀W₀ in our tests."], "caution": "Some of these results are doubtful; see the notes after them.", "structure": {"cell": {"a": 8.295, "c": 9.454}, "sites": [["C", "6c", 0.0001, 0.1795, 0], ["C", "6c", 0.0006, 0.8278, 0.0482], ["H", "6c", 0.0013, 0.2963, 0.556], ["H", "6c", 0, 0.8257, 0.1639], ["H", "6c", 0.0323, 0.6665, 0.3921], ["H", "6c", 0.0362, 0.3328, 0.3295], ["H", "6c", 0.1049, 0.6474, 0.5525], ["H", "6c", 0.125, 0.6641, 0.0145], ["O", "2b", "1/3", "2/3", 0.0604], ["O", "6c", 0.0049, 0.2075, 0.8522], ["O", "6c", 0.1378, 0.5631, 0.2678], ["N", "6c", -0.0019, 0.6578, -0.002], ["S", "2b", "1/3", "2/3", 0.2199], ["Cl", "2b", "1/3", "2/3", 0.6653]], "relaxed_in": "r²SCAN+rVV10", "starting_structure": "a measured one from the Crystallography Open Database"}, "values": {"sites": {"C1": {"Vzz_1e21_V_per_m2": 3.08, "asymmetry": 0.24}, "C2": {"Vzz_1e21_V_per_m2": 3.53, "asymmetry": 0.35}, "H1": {"Vzz_1e21_V_per_m2": 2.51, "asymmetry": 0.05, "isotope": "2H", "quadrupole_coupling_size_MHz": 0.174, "highest_NQR_line_MHz": 0.132}, "H2": {"Vzz_1e21_V_per_m2": 2.48, "asymmetry": 0.06, "isotope": "2H", "quadrupole_coupling_size_MHz": 0.171, "highest_NQR_line_MHz": 0.131}, "H3": {"Vzz_1e21_V_per_m2": 2.95, "asymmetry": 0.04, "isotope": "2H", "quadrupole_coupling_size_MHz": 0.204, "highest_NQR_line_MHz": 0.155}, "H4": {"Vzz_1e21_V_per_m2": 3.39, "asymmetry": 0.16, "isotope": "2H", "quadrupole_coupling_size_MHz": 0.234, "highest_NQR_line_MHz": 0.185}, "H5": {"Vzz_1e21_V_per_m2": 2.41, "asymmetry": 0.05, "isotope": "2H", "quadrupole_coupling_size_MHz": 0.167, "highest_NQR_line_MHz": 0.127}, "H6": {"Vzz_1e21_V_per_m2": 2.48, "asymmetry": 0.05, "isotope": "2H", "quadrupole_coupling_size_MHz": 0.172, "highest_NQR_line_MHz": 0.131}, "O1": {"Vzz_1e21_V_per_m2": 12.9, "asymmetry": 0.0, "isotope": "17O", "quadrupole_coupling_size_MHz": 7.99, "highest_NQR_line_MHz": 2.4}, "O2": {"Vzz_1e21_V_per_m2": 16.5, "asymmetry": 0.89, "isotope": "17O", "quadrupole_coupling_size_MHz": 10.2, "highest_NQR_line_MHz": 2.75}, "O3": {"Vzz_1e21_V_per_m2": 13.1, "asymmetry": 0.12, "isotope": "17O", "quadrupole_coupling_size_MHz": 8.12, "highest_NQR_line_MHz": 2.43}, "N": {"Vzz_1e21_V_per_m2": 2.4, "asymmetry": 0.13, "isotope": "14N", "quadrupole_coupling_size_MHz": 1.18, "highest_NQR_line_MHz": 0.927}, "S": {"Vzz_1e21_V_per_m2": 1.03, "asymmetry": 0.0, "isotope": "33S", "quadrupole_coupling_size_MHz": 1.72, "highest_NQR_line_MHz": 0.86}, "Cl": {"Vzz_1e21_V_per_m2": -0.71, "asymmetry": 0.0, "Vzz_axis": "along c", "isotope": "35Cl", "quadrupole_coupling_size_MHz": 1.4, "highest_NQR_line_MHz": 0.7}}}, "ground_state": {"method": "r²SCAN+rVV10", "program": "dft", "energy_above_hull_meV_per_atom": 119, "magnetic_order": "none"}, "notes_on_the_results": {"notes": ["By Löwdin's projections, Cl's p orbital along the axis of Vzz holds 1.92 electrons, and the two across it 1.88 each on average. These counts move charge from anions to cations, so they compare only between sites with like neighbours, and to about 0.03 electron. In our tests an imbalance of under 0.2 electron followed the gradient poorly.", "Where the asymmetry is near 1, Vzz's sign and axis say little."]}, "run_times": {"this_property": ["r²SCAN+rVV10 single point with electric field gradients (72 atoms, 81 k-points): 17 s on 16 vCPUs (AMD EPYC).", "r²SCAN+rVV10 single point (72 atoms, 81 k-points): 27 s on 16 vCPUs (AMD EPYC).", "Together these used 12 vCPU-minutes."]}}